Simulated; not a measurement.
{"formula": "Ba2Ti6O11N2", "space_group": "Cm", "property": "second-order optical susceptibility", "method": {"name": "r²SCAN perturbation theory to third order, for the electrons at low frequency with the ions held", "program": "The DFT code, with our own scripts for the figures over directions", "known_error": "In our tests on 17 crystals with gaps over 1.5 eV in r²SCAN, a main entry was typically 15% from the one measured with infrared light and at worst 3 times it, in NaNO₂, and small entries were far rougher."}, "notes": ["The response has local fields but no excitons, and keeps r²SCAN's own gap, which is about 2.2 eV on its k-mesh, though a mesh can miss the band edges.", "d is half of χ⁽²⁾, in Voigt's notation with x along a, y along b and z normal to both. Symmetry, and Kleinman's at low frequency, gives the entries that aren't listed, and all change sign in the inverted crystal.", "A powder's d is Kurtz and Perry's root mean square over orientations, which ignores phase matching. The largest d is a size, without its sign.", "Miller's ratio is the powder's d over the cube of the mean linear susceptibility.", "The remaining notes are on the crystal's structure and ground state.", "The gap in r²SCAN is typically 20 to 30% too narrow, by our tests."], "values": {"powder_d_pm_per_V": 4.11, "largest_d_with_pump_and_harmonic_polarised_alike_pm_per_V": 6.6, "light_polarised_for_that_d": "at θ = 53° from z and φ = 86° from x", "d_pm_per_V": {"d32": 5.5, "d11": 1.93, "d31": 1.51, "d33": 1.12, "d13": 0.7, "d12": 0.01}, "refractive_indices_for_light_polarised": {"at θ = 82° from z and φ = 180° from x": 2.214, "at θ = 8° from z and φ = 0° from x": 2.392, "along b": 2.59}, "miller_ratio_pm_per_V": 0.038}, "structure": {"cell": {"a": 15.221, "b": 3.918, "c": 9.153, "beta": 98.54}, "sites": [["Ba", "2a", 0, 0, 0], ["Ba", "2a", 0.1007, 0, 0.5428], ["Ti", "2a", 0.3035, 0, 0.9874], ["Ti", "2a", 0.3852, 0, 0.3248], ["Ti", "2a", 0.4328, 0, 0.6761], ["Ti", "2a", 0.6764, 0, 0.8675], ["Ti", "2a", 0.7252, 0, 0.1939], ["Ti", "2a", 0.7892, 0, 0.532], ["O", "2a", 0.2544, 0, 0.1976], ["O", "2a", 0.3127, 0, 0.5251], ["O", "2a", 0.3874, 0, 0.8526], ["O", "2a", 0.427, 0, 0.1545], ["O", "2a", 0.4799, 0, 0.4708], ["O", "2a", 0.5491, 0, 0.7625], ["O", "2a", 0.6231, 0, 0.0645], ["O", "2a", 0.687, 0, 0.3836], ["O", "2a", 0.7191, 0, 0.6717], ["O", "2a", 0.8534, 0, 0.3375], ["O", "2a", 0.9146, 0, 0.6504], ["N", "2a", 0.19, 0, 0.8693], ["N", "2a", 0.79, 0, 0.0114]], "relaxed_in": "r²SCAN", "starting_structure": "a calculated one from the Materials Project"}, "ground_state": {"method": "r²SCAN", "program": "dft", "energy_above_hull_meV_per_atom": 17, "magnetic_order": "none"}, "run_times": {"this_property": ["r²SCAN DFPT Raman tensors and χ⁽²⁾ with their ground state (21 atoms, 36 k-points, 135-point k-mesh for the density and further k-points of its own for the field's response): 17 min on 16 vCPUs (Intel Xeon)."]}}